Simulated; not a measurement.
{"formula": "Cu3Au", "space_group": "Pm-3m", "property": "sound speeds, the Debye temperature, and rough estimates of the thermal conductivity", "method": {"name": "Christoffel's equation for sound, starting from the crystal as relaxed in BEEF-vdW", "program": "VASP 6.6.1", "run_in": "BEEF-vdW", "by_quantity": ["Debye temperature, longitudinal speed of sound, transverse speed of sound: BEEF-vdW, from the elastic constants"], "in_general": "The elastic constants, from strained cells in the ground state's own method, give the speeds and the Debye temperature. Cahill's model gives the conductivity of a glass, and Slack's formula a rough one for the crystal, with no scattering calculated and the anharmonicity guessed from Poisson's ratio. In our test on 51 measured crystals, with r²SCAN's elastic constants, Slack's was typically off by a factor of 2.6, either way. The ground state's own program gives the stresses. Our own scripts fit the elastic constants to them, and apply the published formulas."}, "structure": {"cell": {"a": 3.823}, "sites": [["Cu", "3c", 0, 0.5, 0.5], ["Au", "1a", 0, 0, 0]], "relaxed_in": "BEEF-vdW", "starting_structure": "a measured one from the Crystallography Open Database"}, "values": {"longitudinal_sound_speed_of_a_polycrystal_in_km/s": 3.9, "shear_sound_speed_of_a_polycrystal_in_km/s": 1.85, "Debye_mean_of_the_sound_speeds_in_km/s": 2.05, "highest_sound_speed_in_any_direction_in_km/s": 4.18, "lowest_sound_speed_in_any_direction_in_km/s": 1.37, "acoustic_impedance_of_a_polycrystal_in_MRayl": 44.9, "Debye_temperature_from_the_elastic_constants_in_K": 254, "least_lattice_thermal_conductivity_at_300_K_by_Cahill's_model_in_W/(m_K)": 0.68, "lattice_thermal_conductivity_at_300_K_by_Slack's_formula_in_W/(m_K)": null}, "notes_on_the_results": {"notes": ["Sound, from the elastic constants by VASP's BEEF-vdW: in a polycrystal 3.90 km/s lengthwise and 1.85 in shear, from a bulk modulus of 123 GPa, a shear modulus of 39.5 GPa and a density of 11.52 g/cm³. Its acoustic impedance is 44.9 MRayl.", "The three waves' speeds in km/s are 3.63, 2.26 and 2.26 along a. Over all directions they range from 1.37 to 4.18.", "Debye temperature: 254 K, from a mean speed of 2.05 km/s, which is over the single crystal's directions and weights the slowest waves most.", "Cahill's model gives 0.68 W/(m K) at 300 K for the conductivity that its lattice would have as a glass, which is roughly the least that it could have.", "In BEEF-vdW it is a metal, whose electrons carry and scatter heat, so Slack's estimate is left out."]}, "run_times": {"this_calculation": ["The learned potential PET-OMat, finite-difference Hessian to precondition DFT's relaxation, 2 runs (4 atoms): 1 s each on 4 vCPUs (AMD EPYC).", "VASP, BEEF-vdW relaxation in a fixed cell for the elastic constants, 2 runs (4 atoms, 19×19×19 k-mesh, 1 step): 3.0 to 4.7 min each on 16 vCPUs.", "Together these used 2.1 vCPU-hours."]}}